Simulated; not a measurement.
{"formula": "Nb2PtS5", "space_group": "C2/m", "property": "optical response and colour of a metal", "method": {"name": "r²SCAN", "program": "dft", "known_error": "In our tests on 21 metals, its reflectance near 633 nm missed the measured one by 4 percentage points in the median, but by 19 to 28 in copper, TiN and AuAl₂, and in an earlier test by 38 in VN."}, "notes": ["The spectrum is that of independent particles, without local fields or spin–orbit coupling. The free electrons' damping isn't calculated, but taken as 0.1 eV. The transitions between bands are smeared by 0.1 eV, and their lifetimes, which would smooth peaks and dips, are left out.", "A reflectance is a flat surface's at normal incidence, and the colour is that of its mirror reflection in daylight. They and ε are means over polarisations. The film is free-standing and has that mean ε, and the sunlight is AM1.5G. The sphere is far smaller than the wavelength, and a value for a range is a mean over photon energy. The dip is the lowest clear local minimum from 390 to 750 nm, and its place is only rough."], "caution": "Some of these results are doubtful; see the notes after them.", "structure": {"cell": {"a": 12.267, "b": 3.31, "c": 16.026, "beta": 110.07}, "sites": [["Pt", "2a", 0, 0, 0], ["Pt", "2c", 0, 0, 0.5], ["Nb", "4i", 0.1343, 0, 0.3711], ["Nb", "4i", 0.4389, 0, 0.8206], ["S", "4i", 0.0915, 0, 0.8939], ["S", "4i", 0.1696, 0, 0.1239], ["S", "4i", 0.2626, 0, 0.6889], ["S", "4i", 0.3599, 0, 0.4977], ["S", "4i", 0.4795, 0, 0.2996]], "relaxed_in": "r²SCAN", "starting_structure": "a guess, made by putting other elements into another crystal's structure, and relaxing or resizing it with learned potentials"}, "values": {"unscreened_plasma_energy_of_free_electrons_eV": null, "polarisation_of_plasmon_and_onset": "none, as they are those of the mean ε", "lowest_plasmon_eV": null, "interband_onset_eV": null, "reflectance_percent": {"450 nm": 38, "550 nm": 34, "633 nm": 32, "650 nm": 31}, "permittivity_at_633_nm": {"ε1": 10, "ε2": 5.9}, "dip_in_reflectance": {"wavelength_nm": 740, "reflectance_percent": 31}, "interband_ε2": {"0.5 eV": 31, "0.75 eV": 23, "1 eV": 12, "1.25 eV": 10, "1.5 eV": 6.5, "2 eV": 6.0, "3 eV": 9.8, "5 eV": 10}, "colour_CIELAB": {"L*": 65, "a*": -2, "b*": -4, "C*": 4}, "sunlight_absorbed_by_an_opaque_piece_percent": 63, "daylight_through_a_10_nm_film_percent": 45, "width_of_hyperbolic_range_eV": 0.0, "absorption_of_a_small_sphere_in_water_um2_per_um3": {"400 to 700 nm": 8.6, "700 to 1350 nm": 5.7}, "mean_interband_ε2_from_800_to_2500_nm": 16}, "ground_state": {"method": "r²SCAN", "program": "dft", "energy_above_hull_meV_per_atom": 35, "magnetic_order": "none"}, "notes_on_the_results": {"notes": ["In this method it is a semimetal, whose few free carriers depend on how the Fermi level is smeared. Their plasma energy comes out about 0.5 eV (0.6 at 11° from a, 0.5 along b and 0.3 at 31° from c), which is too rough to count as a value, and the plasmon gets none either.", "Up to 8 eV, the mean ε₂ of the transitions between bands has local peaks of 31 at 0.6 eV, 11 at 2.7 eV and 12 at 5.6 eV. It is already over 1 at 0.3 eV, the lowest energy that is looked at, so no onset is given.", "At 633 nm, depending on the polarisation, the reflectance runs from 28 to 35%, a contrast of 7 points.", "Between 0.5 and 5 eV, a small sphere of it in water absorbs with its most prominent peak at 1.56 eV, where its cross-section for each volume is 8.0 μm² per μm³ and ε is 0.68 + 7.7i for the polarisation that absorbs most. By 5 eV that cross-section has risen further, to 36. The sphere's plasmon needs ε₁ near −3.5 and a small ε₂.", "From 7.10 eV to 8 eV, the highest that is looked at, ε₁ is negative for one polarisation and positive for another, and that is the widest of several such stretches. But to count as hyperbolic it has to be larger in size than ε₂ in both, and no such range is 0.05 eV wide. Within that stretch it comes nearest at 7.40 eV, where ε is −2.1 + 4.7i along b and 1.0 + 5.7i at 55° from a.", "The remaining notes are on the crystal's structure and ground state.", "The ground state's bands, in r²SCAN, touch or overlap only slightly, and that functional can close a real gap."]}, "run_times": {"this_property": ["r²SCAN single point with independent-particle optics (16 atoms, 216 k-points, 108-point k-mesh for the optics, 194 bands, k·p interpolation between the k-points): 44 s on 16 vCPUs (AMD EPYC)."]}}